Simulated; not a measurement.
{"formula": "BaLaAgTe2S", "space_group": "Cmcm", "property": "band gap", "method": {"name": "HSE06, without phonons or spin–orbit coupling, but for the values that name the coupling", "program": "dft", "known_error": "In our tests on 80 compounds of Cu or Ag, HSE06 missed the measured gap by 0.35 eV on average, and was usually too narrow."}, "notes": ["HSE06's band edges were sought on its k-mesh, at points where the ground state's bands lie at or near their edges, and where its own levels pointed to a narrower gap. So a place that symmetry doesn't fix is usually taken from those bands, and is only rough.", "The change that spin–orbit coupling makes to the gap is from HSE06 made self-consistent with it.", "Coordinates of k are in the reciprocal axes of the conventional cell."], "values": {"band_gap_eV": 1.63, "gap_type": "indirect", "valence_top_at": "Γ", "conduction_bottom_at": "zone-boundary point k = (0, 1, 0)", "least_direct_gap_eV": 2.1, "least_direct_gap_at": "near k = (0, 0.67, 0)", "band_gap_with_spin_orbit_eV": 1.43, "least_direct_gap_with_spin_orbit_eV": 1.99}, "structure": {"cell": {"a": 4.518, "b": 14.862, "c": 11.006}, "sites": [["Ag", "4c", 0, 0.4775, 0.25], ["Ba", "4c", 0, 0.7263, 0.25], ["La", "4a", 0, 0, 0], ["Te", "8f", 0, 0.3527, 0.0604], ["S", "4c", 0, 0.07, 0.25]], "relaxed_in": "r²SCAN+rVV10", "starting_structure": "a calculated one from the Open Quantum Materials Database"}, "ground_state": {"method": "r²SCAN+rVV10", "program": "dft", "energy_above_hull_meV_per_atom": 20, "band_gap_eV": 1.32, "band_gap_with_spin_orbit_eV": 1.16, "magnetic_order": "none"}, "run_times": {"this_property": ["HSE06 single point with band energies, 2 runs (12 atoms): 21 s (12 k-points, bands at 1 k-point) and 51 s (48 k-points, bands at 2 k-points) on 16 vCPUs (AMD EPYC).", "HSE06+SOC single point with band energies (12 atoms, 12 k-points, bands at 1 k-point): 79 s on 32 vCPUs (AMD EPYC).", "Together these used 61 vCPU-minutes."]}}